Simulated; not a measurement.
{"formula": "Bi2Ge3Se6", "space_group": "R3m", "property": "Seebeck coefficient against doping and temperature", "of": {"carriers": "electrons"}, "method": {"name": "Boltzmann equation at a constant relaxation time, on r²SCAN's bands with spin–orbit coupling and without rVV10", "program": "The DFT code and BoltzTraP2 26.3.1", "known_error": "In our tests on six undoped semimetals at 300 K, it had the wrong sign in four, and missed the measured coefficients by 9 to 177 μV/K. In later tests with the DFT code on ScAs and WSi₂, whose bands overlap by over 1 eV, it had the right signs, and missed their small coefficients by up to 7 μV/K. Our only test on a doped crystal whose bands overlap by over 0.1 eV in r²SCAN was Cu₃SbSe₄, which is really a semiconductor, and there it missed measured coefficients by up to 340 μV/K. Our checks add no k-points between the lines that a note describes, so a value can occasionally be off by several times what they show, above all where many bands cross near an edge, as in a supercell."}, "notes": ["Each mass is that of one parabolic band with as many electrons and the same conductivity or Seebeck coefficient. Those are of the electrons alone, and count the undoped crystal's own among them.", "The values without an axis are for grains of all orientations side by side.", "While one sign of carrier conducts, the coefficient depends on how the relaxation time changes with energy, and not on its length. The second set of values has scattering in proportion to the density of states, which in doped crystals missed measurements by more, nearly always falling short, and sometimes had the wrong sign. Among undoped semimetals it had the measured sign in CoSi, NbP, NbAs, TaAs and ScAs, but on r²SCAN's bands not in Fe₂VAl.", "Doping only moves the Fermi level in the static crystal's bands, which is crude at 10²¹ per cm³. Phonon drag and polarons are left out, and whether the crystal can be so doped or so heated isn't calculated."], "caution": "Some of these results are doubtful; see the notes after them.", "structure": {"cell": {"a": 3.968, "c": 62.151}, "sites": [["Bi", "3a", 0, 0, 0], ["Bi", "3a", 0, 0, 0.2685], ["Ge", "3a", 0, 0, 0.4526], ["Ge", "3a", 0, 0, 0.5388], ["Ge", "3a", 0, 0, 0.7291], ["Se", "3a", 0, 0, 0.0832], ["Se", "3a", 0, 0, 0.1852], ["Se", "3a", 0, 0, 0.3606], ["Se", "3a", 0, 0, 0.6346], ["Se", "3a", 0, 0, 0.8063], ["Se", "3a", 0, 0, 0.9083]], "relaxed_in": "r²SCAN+rVV10", "starting_structure": "a calculated one from the Alexandria database"}, "values": {"net_doping_per_cm3": [1e+18, 1e+19, 1e+20, 1e+21], "seebeck_coefficient_microvolt_per_K": {"300 K": [-2, -2, -1, -1], "600 K": [-7, -7, -7, -14], "900 K": [-10, -10, -11, -18]}, "seebeck_coefficient_with_scattering_by_density_of_states_microvolt_per_K": {"300 K": [13, 12, 7, 4], "600 K": [24, 24, 21, 10], "900 K": [29, 29, 28, 23]}, "seebeck_coefficient_by_axis_microvolt_per_K": {"a": {"300 K": [-2, -2, -2, -4], "600 K": [-8, -8, -8, -18], "900 K": [-13, -13, -14, -22]}, "c": {"300 K": [-1, 0, 4, 22], "600 K": [-1, 0, 3, 14], "900 K": [5, 5, 6, 11]}}, "conductivity_over_relaxation_time_1e18_per_ohm_m_s": {"300 K": [34, 34, 34, 33], "600 K": [33, 33, 33, 35], "900 K": [33, 33, 33, 36]}, "conductivity_over_relaxation_time_by_axis_1e18_per_ohm_m_s": {"a": {"300 K": [42, 42, 42, 44], "600 K": [42, 42, 42, 46], "900 K": [42, 42, 43, 47]}, "c": {"300 K": [17, 17, 17, 12], "600 K": [16, 16, 16, 14], "900 K": [15, 15, 15, 14]}}, "undoped_seebeck_coefficient_microvolt_per_K": {"300 K": -2, "600 K": -7, "900 K": -10}, "undoped_seebeck_coefficient_with_scattering_by_density_of_states_microvolt_per_K": {"300 K": 13, "600 K": 24, "900 K": 29}, "undoped_seebeck_coefficient_by_axis_microvolt_per_K": {"a": {"300 K": -2, "600 K": -8, "900 K": -13}, "c": {"300 K": -1, "600 K": -1, "900 K": 5}}, "undoped_conductivity_over_relaxation_time_1e18_per_ohm_m_s": {"300 K": 34, "600 K": 33, "900 K": 33}, "undoped_conductivity_over_relaxation_time_by_axis_1e18_per_ohm_m_s": {"a": {"300 K": 42, "600 K": 42, "900 K": 42}, "c": {"300 K": 17, "600 K": 16, "900 K": 15}}, "undoped_carriers_of_each_sign_per_cm3": {"300 K": 3.2e+20, "600 K": 3.8e+20, "900 K": 4.6e+20}, "fermi_level_above_the_conduction_band_bottom_eV": {"300 K": [0.14, 0.14, 0.16, 0.28], "600 K": [0.14, 0.14, 0.15, 0.27], "900 K": [0.13, 0.13, 0.14, 0.26]}, "conductivity_mass_in_electron_masses": {"300 K": [0.61, 0.61, 0.65, 1.0], "600 K": [0.73, 0.73, 0.77, 1.1], "900 K": [0.89, 0.89, 0.92, 1.2]}, "seebeck_mass_in_electron_masses": {"300 K": [0.88, 0.88, 0.88, 0.81], "600 K": [0.92, 0.92, 0.92, 0.96], "900 K": [0.94, 0.94, 0.94, 0.92]}, "highest_power_factor_over_relaxation_time_1e10_W_per_m_K2_s": {"300 K": 0.015, "600 K": 0.68, "900 K": 1.1}, "doping_at_that_power_factor_per_cm3": {"300 K": 1e+17, "600 K": 1e+21, "900 K": 1e+21}, "seebeck_coefficient_at_that_power_factor_microvolt_per_K": {"300 K": -2, "600 K": -14, "900 K": -18}, "overlap_of_these_bands_eV": 0.32}, "ground_state": {"method": "r²SCAN+rVV10", "program": "dft", "energy_above_hull_meV_per_atom": 78, "magnetic_order": "none"}, "notes_on_the_results": {"notes": ["The undoped crystal's own electrons and holes change the coefficient by 10 μV/K or more up to 10²¹ per cm³ at 300 K, up to 10²¹ at 600 K and up to 10²¹ at 900 K, and the second set's often at heavier doping and lower temperature too. Those values hang on the overlap, and on giving electrons and holes the same relaxation time. r²SCAN can close a real gap. HSE06 gives these bands no gap.", "The bands have an overlap of 0.32 eV, against an overlap of 0.42 eV without spin–orbit coupling. A narrow gap or an overlap can change much with the method, and these results with it.", "The sums count the calculated bands' states within 1.2 eV of the band edges, with BoltzTraP2's limit on the Fermi function's argument (fd._FD_XMAX) set to 60. For the second set, our script finds the mean squared velocity at each energy in bins of 0.005 meV, on up to eight randomly shifted k-meshes.", "BoltzTraP2 interpolated the bands from 3,092 k-points that symmetry leaves distinct, and misses further points near the edges by about 1 meV. The crystal's lattice planes lie up to 20.7 Å apart, so each k-point near a band edge was put on a line of 16 across the zone, at right angles to those planes. As a check, the sums were repeated with lines of half as many, and with a Fourier series that is smoother from one line to the next, and on a coarser mesh of the interpolated bands, each time with other random shifts. That changes the given tables of Seebeck coefficients and conductivities by 2% or less, with a coefficient's size taken as at least 86 μV/K and at most 500.", "If the real crystal has a gap, even HSE06 may leave it too narrow or closed, since the structure was relaxed without one, which can move the bonds that set it.", "The undoped values hang on the overlap, and the coefficient above all on the assumption that electrons and holes have the same relaxation time. At 300, 600 and 900 K the two sets disagree even in its sign, so the bands alone don't settle it.", "The highest power factor is sought among the dopings of 10¹⁷ to 10²¹ per cm³ that give the coefficient the carriers' own sign, and leave the Fermi level within 0.5 eV of the overlap. At 300, 600 and 900 K it is still rising at one of those limits. At 300, 600 and 900 K its coefficient is under 100 μV/K in size, so the carriers' own conduction of heat would leave a poor thermoelectric."]}, "run_times": {"this_property": ["r²SCAN single point, 2 runs (11 atoms): 10 s (49 k-points) and 31 s (361 k-points) on 4 vCPUs (AMD EPYC).", "r²SCAN single point with band energies, 2 runs (11 atoms, 196 k-points): 16 s (bands at 104 k-points) and 31 s (bands at 269 k-points) on 16 vCPUs (AMD EPYC).", "r²SCAN single point with band energies (11 atoms, 196 k-points, bands at 19 k-points): 25 s on 4 vCPUs (AMD EPYC).", "r²SCAN+SOC single point with band energies, 5 runs (11 atoms, 256 k-points): from 34 s (bands at 21 k-points) to 2.4 min (bands at 225 k-points) on 16 vCPUs (AMD EPYC), summing to 8.1 min.", "r²SCAN+SOC single point with band energies, 11 runs (11 atoms, 256 k-points): from 2.3 min (bands at 230 k-points) to 11 min (bands at 229 k-points) on 16 vCPUs (Intel Xeon), summing to 56 min.", "BoltzTraP2, band interpolation and Boltzmann transport, 2 runs (11 atoms, 14 bands, 3,092 irreducible k-points): 3.1 to 3.8 min each on 16 vCPUs (AMD EPYC).", "BoltzTraP2, band interpolation and Boltzmann transport, 2 runs (11 atoms, 14 bands): 57 s (1,556 irreducible k-points) and 1.8 min (3,092 irreducible k-points) on 4 vCPUs.", "Together these used 19 vCPU-hours."]}}